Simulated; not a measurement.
{"formula": "CoTiF6", "space_group": "R-3", "property": "lattice thermal conductivity", "of": {"temperature_K": 600}, "method": {"name": "the phonons' Boltzmann equation with three-phonon, four-phonon and isotope scattering but none by spins, and wave-like tunnelling between branches, on forces from r²SCAN+U", "program": "The DFT code, phono3py 4.13 and FourPhonon 1.3, with our own scripts for the force constants", "known_error": "In our test of r²SCAN near 300 K on 7 crystals with such strongly damped phonons, it was typically a factor of 1.4 from the measured value, and mostly too low. None of those was a metal or a magnet, or held hydrogen."}, "notes": ["The crystal is taken as perfectly ordered, and any mixing of its elements on one kind of site, as in a solid solution, would usually lower the conductivity, and greatly if their masses differ widely.", "The conductivity is a mean over directions, for the perfect lattice as it is at 0 K, whether or not that survives to this temperature.", "The force constants were fitted to the forces in 84 randomly displaced supercells, with Born charges found by perturbation theory with PBEsol+U, on the crystal as relaxed in that, with a U of 3.32 eV on Co.", "The strongest bonds set the cubic forces' share, which says little of a loosely held atom.", "The carriers' medians are weighted by the heat that each mode carries, and that of the free path needn't be the product of the other two. These medians follow whichever modes still carry the heat, so more scattering can raise them.", "Branches are counted from the lowest at each wavevector.", "The phonons' mesh has 1,089 wavevectors, and a listed mode's share of the heat is that of all its equivalent wavevectors together. The modes nearest Γ also stand for the longer waves that the mesh misses, so their shares, and those of the lowest frequencies, depend on the mesh. The four-phonon rates are sampled at random, so the lifetime and share of a mode that is scattered mostly that way can be far off.", "Tunnelling between branches is in the conductivity, and is left out of the shares of the heat and of the medians.", "The heat capacity and the diffusivity too are the vibrations' alone.", "Wavevectors q are in the reciprocal axes of the conventional cell.", "The remaining notes are on the crystal's structure and ground state.", "In our tests on five chlorides and bromides, the gap in r²SCAN with a U was up to 1.5 eV too narrow. We have tested no fluoride, whose gap may be several eV too narrow.", "r²SCAN+U can choose the wrong magnetic order, or give one to a crystal that really has none."], "caution": "Some of these results are doubtful; see the notes after them.", "values": {"conductivity_W_per_m_K": 2.3, "conductivity_by_axis_W_per_m_K": {"a": 2.1, "b": 2.1, "c": 2.7}, "isotopically_pure_conductivity_W_per_m_K": 2.3, "conductivity_in_100_nm_grains_W_per_m_K": 2.1, "conductivity_by_axis_within_one_100_nm_grain_W_per_m_K": {"a": 2.0, "b": 2.0, "c": 2.5}, "frequency_below_which_heat_is_carried_in_100_nm_grains_cm-1": {"50%": 73, "90%": 339}, "percent_of_heat_by_the_lowest_three_branches_in_100_nm_grains": 71, "lattice_thermal_diffusivity_mm2_per_s": 0.76, "isochoric_heat_capacity_MJ_per_m3_K": 3.0, "heat_carriers": {"median_free_path_nm": 4.2, "median_speed_km_per_s": 2.7, "median_lifetime_ps": 1.5, "percent_of_heat_capacity_that_carries_half_the_heat": 2.5}, "frequency_below_which_heat_is_carried_cm-1": {"50%": 69, "90%": 330}, "percent_of_heat_by_frequency_cm-1": {"0 to 100": 70, "100 to 200": 12, "200 to 300": 5, "300 to 400": 5, "400 to 500": 1, "500 to 600": 4, "over 600": 3}, "percent_of_heat_by_branch": {"1": 32, "2": 28, "3": 14, "4": 1, "5": 1, "6": 2, "7 to 24": 23}, "modes_that_carry_the_most_heat": [{"branch": 2, "at": "q = (1/11, 0, 0)", "equivalent_wavevectors": 6, "frequency_cm-1": 21, "speed_km_per_s": 3.7, "lifetime_ps": 11, "percent_of_heat": 3.2}, {"branch": 2, "at": "q = (0, 1/11, 1/3)", "equivalent_wavevectors": 6, "frequency_cm-1": 29, "speed_km_per_s": 3.7, "lifetime_ps": 9.8, "percent_of_heat": 2.9}, {"branch": 1, "at": "q = (1/11, 0, 0)", "equivalent_wavevectors": 6, "frequency_cm-1": 17, "speed_km_per_s": 3.4, "lifetime_ps": 12, "percent_of_heat": 2.8}, {"branch": 3, "at": "q = (1/11, 0, 0)", "equivalent_wavevectors": 6, "frequency_cm-1": 29, "speed_km_per_s": 4.9, "lifetime_ps": 4.7, "percent_of_heat": 2.3}, {"branch": 1, "at": "q = (0, 1/11, 1/3)", "equivalent_wavevectors": 6, "frequency_cm-1": 25, "speed_km_per_s": 2.7, "lifetime_ps": 9.7, "percent_of_heat": 1.6}, {"branch": 3, "at": "q = (0, 0, 1/3)", "equivalent_wavevectors": 2, "frequency_cm-1": 38, "speed_km_per_s": 4.5, "lifetime_ps": 6.8, "percent_of_heat": 1.4}, {"branch": 1, "at": "q = (1/11, 0, 1/3)", "equivalent_wavevectors": 6, "frequency_cm-1": 23, "speed_km_per_s": 2.2, "lifetime_ps": 13, "percent_of_heat": 1.3}, {"branch": 2, "at": "q = (1/11, 1/11, 1/3)", "equivalent_wavevectors": 6, "frequency_cm-1": 38, "speed_km_per_s": 3.7, "lifetime_ps": 5.0, "percent_of_heat": 1.1}], "heat_capacity_weighted_anharmonic_linewidth_percent_of_frequency": 7.7, "cubic_forces_at_classical_thermal_displacements_percent_of_harmonic": 28, "four_phonon_percent_of_heat_carrying_phonons_scattering": 28, "tunnelling_percent_of_conductivity": 27}, "structure": {"cell": {"a": 5.193, "c": 13.442}, "sites": [["Co", "3a", 0, 0, 0], ["Ti", "3b", 0, 0, 0.5], ["F", "18f", 0.0161, 0.4011, 0.2472]], "relaxed_in": "r²SCAN+U (U = 2.3 eV on Co and 1.4 eV on Ti)", "starting_structure": "a calculated one, made by putting other elements into a structure from the Materials Project or the Crystallography Open Database and relaxing it with the learned potential PET-OMat"}, "ground_state": {"method": "r²SCAN+U", "program": "dft", "energy_above_hull_meV_per_atom": 0, "magnetic_order": "antiferromagnetic"}, "notes_on_the_results": {"notes": ["Those differ slightly, which adds to the error of any difference between the runs, and can by itself fail a check.", "The forces are those of the antiferromagnetic state that was calculated, at 0 K. Its spins or orbitals then have less symmetry than the crystal, so the fit averages the force constants over their domains, and misses the harmonic forces by 0.4%. Heat that the spins carry is left out, and so is their scattering of phonons. That scattering would lower the lattice's part, above all where the spins are disordered. In our test at 300 K, MnF₂, MnO and MnTe, and NiO and Fe₂O₃ with a U, came out at 0.7 to 1.4 times their measured conductivities, but Cr₂O₃ at 3.4 times.", "The conductivity would be 31% higher without four-phonon scattering, and 1% lower in the relaxation-time approximation.", "Our own correction for the longest sound waves, which phono3py's mesh samples poorly, gives 6% of the conductivity.", "The grains' walls are taken to scatter every phonon. The conductivity in grains includes 0.61 W/(m K) of tunnelling, which was calculated again with the walls' scattering added to the modes' widths. The values by axis within one grain include tunnelling.", "Tunnelling isn't calculated again for the mean values without four-phonon scattering and with one isotope of each element, but is held at 0.61 W/(m K).", "By the fitted force constants, the lowest optical mode at Γ is 105 cm⁻¹, with 100% of its kinetic energy on F; and the lowest mode of the waves that double the cell, at q = (0, 1/2, 1), is 62 cm⁻¹, with 43% of its kinetic energy on F, 33% on Co and 24% on Ti. A mode can be low because its atoms are heavy, so these shares needn't show which atom is held most loosely.", "At 600 K its phonons are strongly damped. Heat then also shifts their frequencies, which is left out, and can change the value by a third or more.", "A separate calculation of its harmonic spectrum, by frozen waves, found no imaginary mode at its own wavevectors."]}, "run_times": {"this_property": ["Drawing of randomly displaced supercells: 2 s on 4 vCPUs (AMD EPYC).", "r²SCAN+U single point, 87 runs (spin-polarised): from 19 s (48 atoms, 6 k-points) to 4.8 min (80 atoms, 2×2×2 k-mesh) on 16 vCPUs, summing to 1.7 h.", "r²SCAN+U single point (80 atoms, 4 k-points, spin-polarised): 34 min on 16 vCPUs (AMD EPYC).", "PBEsol+U single point, 4 runs (16 atoms, spin-polarised): from 9 s (24 k-points, light settings) to 25 s (60 k-points) on 4 vCPUs (AMD EPYC), summing to 66 s.", "PBEsol+U single point (16 atoms, 196 k-points, spin-polarised): 18 s on 16 vCPUs (AMD EPYC).", "PBEsol+U search for the lowest filling of the orbitals, 2 runs (16 atoms, spin-polarised, light settings): 6 s (12 k-points) and 59 s (18 k-points) on 4 vCPUs (AMD EPYC).", "PBEsol+U relaxation (16 atoms, 60 k-points, spin-polarised, 7 steps): 17 s on 16 vCPUs (AMD EPYC).", "PBEsol+U single point with band energies, 2 runs (16 atoms, 196 k-points, spin-polarised): 18 s (bands at 51 k-points) and 24 s (bands at 133 k-points) on 16 vCPUs (AMD EPYC).", "PBEsol+U DFPT permittivity and Born charges with their ground state (16 atoms, 75 k-points, further k-points of its own for the field's response, spin-polarised): 2.4 min on 16 vCPUs (AMD EPYC).", "phono3py and FourPhonon, phonon Boltzmann transport with three-phonon scattering and randomly sampled four-phonon processes, after a fit of force constants to given forces (8 atoms, 1,089 three-phonon q-points): 3.9 min on 16 vCPUs (AMD EPYC).", "Together these used 38 vCPU-hours."]}}